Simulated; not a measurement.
{"formula": "La2Pd5Ga", "space_group": "I4mm", "property": "electric field gradients and quadrupole couplings", "method": {"name": "r²SCAN", "program": "our DFT code", "known_error": "In our tests on 74 crystals, 83 quadrupole couplings of various elements lay typically 10% from the measured ones, and within 25% four times in five, though small ones can be far off."}, "notes": ["The gradients are for atoms at rest. Vzz is the tensor's principal value of largest size. A coupling is the size of eQVzz/h, for the isotope's tabulated quadrupole moment Q (Stone, IAEA, INDC(NDS)-0833, 2021). A site's number counts its element's sites in the structure's order."], "caution": "Some of these results are doubtful; see the notes after them.", "values": {"sites": {"La": {"Vzz_1e21_V_per_m2": 8.32, "asymmetry": 0.1, "isotope": "139La", "quadrupole_coupling_size_MHz": 41.5, "highest_NQR_line_MHz": 8.88}, "Pd1": {"Vzz_1e21_V_per_m2": -7.31, "asymmetry": 0.0, "isotope": "105Pd", "quadrupole_coupling_size_MHz": 117, "highest_NQR_line_MHz": 35.0}, "Pd2": {"Vzz_1e21_V_per_m2": -12.3, "asymmetry": 0.51, "isotope": "105Pd", "quadrupole_coupling_size_MHz": 196, "highest_NQR_line_MHz": 56.4}, "Ga": {"Vzz_1e21_V_per_m2": 11.9, "asymmetry": 0.0, "Vzz_axis": "along c (towards a neighbouring Pd)", "isotope": "69Ga", "quadrupole_coupling_size_MHz": 49.1, "highest_NQR_line_MHz": 24.6}}}, "structure": {"cell": {"a": 6.242, "c": 8.46}, "sites": [["La", "4b", 0, 0.5, 0], ["Pd", "2a", 0, 0, 0.0214], ["Pd", "8c", 0.2222, 0.2222, 0.2555], ["Ga", "2a", 0, 0, 0.7249]], "relaxed_in": "r²SCAN", "starting_structure": "a calculated one from the Alexandria database"}, "ground_state": {"method": "r²SCAN", "program": "our DFT code", "energy_above_hull_meV_per_atom": 90, "magnetic_order": "none"}, "notes_on_the_results": {"notes": ["By Löwdin's projections, Ga's p orbital along the axis of Vzz holds 0.63 electrons, and the two across it 0.91 each on average. These counts move charge from anions to cations, so they compare only between sites with like neighbours, and to about 0.03 electron. In our tests such counts followed large changes of a gradient, but not always those of about 10%.", "The gradient at Pd1 and Pd2 is what is left of large parts that cancel. In our repeats of gradients over 0.3 × 10²¹ V/m² that passed our other checks, our DFT code's and VASP's sizes differed by over a quarter at 3 of 36 sites of Pd and 12 of 55 of Pt.", "At La, Pd1 and Pd2, a coarser mesh of k-points may change the gradient by up to a quarter, or by 0.04 × 10²¹ V/m² where it is small."]}, "run_times": {"this_property": ["Our DFT code, r²SCAN single point with electric field gradients (8 atoms, 2,400 k-points): 14 s on 16 vCPUs (AMD EPYC).", "Our DFT code, r²SCAN single point with electric field gradients (8 atoms, 1,152 k-points): 86 s on 4 vCPUs (Intel Xeon).", "Our DFT code, r²SCAN single point (8 atoms, 8×8×8 k-mesh): 57 s on 4 vCPUs (Intel Xeon).", "Together these used 13 vCPU-minutes."]}}